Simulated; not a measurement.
{"formula": "RbUIrO6", "space_group": "Imma", "property": "electric field gradients and quadrupole couplings", "method": {"name": "r²SCAN", "program": "dft", "known_error": "These runs use the DFT code's usual PAW data, as the ground state did."}, "notes": ["The gradients are for atoms at rest. Vzz is the tensor's principal value of largest size. A coupling is the size of eQVzz/h, for the isotope's tabulated quadrupole moment Q (Stone, IAEA, INDC(NDS)-0833, 2021). A site's number counts its element's sites in the structure's order.", "Spin–orbit coupling is left out, which can move the gradients at and beside U and Ir. In our tests it moved some heavy elements' by next to nothing, and Bi's in Bi₂Se₃ by over half.", "The gradients are those of the magnetic state, whose order, uneven filling of the orbitals or slight distortion can give a site a gradient or an asymmetry that the structure's symmetry forbids. Where it makes a site's atoms differ, the largest is given. An NQR line leaves out the hyperfine field of that order, which would split it.", "The gradient at Ir depends on how its open d shell is filled, which spin–orbit coupling, left out here, can change. In our tests on four salts of Fe with nearly degenerate d orbitals, the splittings were mostly 1.6 to 3 times too large.", "The remaining notes are on the crystal's structure and ground state.", "The magnetic orders were compared without spin–orbit coupling, which is strong on Ir, and can change which is lowest.", "r²SCAN can choose the wrong magnetic order, or give one to a crystal that really has none."], "caution": "The crystal's structure or ground state is in some doubt; see the notes after the results.", "values": {"sites": {"Rb": {"Vzz_1e21_V_per_m2": 0.76, "asymmetry": 0.03, "isotope": "87Rb", "quadrupole_coupling_size_MHz": 2.44, "highest_NQR_line_MHz": 1.22}, "U": {"Vzz_1e21_V_per_m2": null}, "Ir": {"Vzz_1e21_V_per_m2": 20.9, "asymmetry": 0.05, "Vzz_axis": "towards a neighbouring O", "isotope": "191Ir", "quadrupole_coupling_size_MHz": 413, "highest_NQR_line_MHz": 206}, "O1": {"Vzz_1e21_V_per_m2": 7.39, "asymmetry": 0.28, "isotope": "17O", "quadrupole_coupling_size_MHz": 4.58, "highest_NQR_line_MHz": 1.35}, "O2": {"Vzz_1e21_V_per_m2": 1.83, "asymmetry": 0.5, "isotope": "17O", "quadrupole_coupling_size_MHz": 1.13, "highest_NQR_line_MHz": 0.326}, "O3": {"Vzz_1e21_V_per_m2": 8.4, "asymmetry": 0.33, "isotope": "17O", "quadrupole_coupling_size_MHz": 5.2, "highest_NQR_line_MHz": 1.53}}}, "structure": {"cell": {"a": 7.171, "b": 7.841, "c": 10.615}, "sites": [["Rb", "4e", 0, 0.25, 0.6129], ["U", "4a", 0, 0, 0], ["Ir", "4c", 0.25, 0.25, 0.25], ["O", "4e", 0, 0.25, 0.2919], ["O", "4e", 0, 0.25, 0.9226], ["O", "16j", 0.2071, 0.0717, 0.1227]], "relaxed_in": "r²SCAN", "starting_structure": "a calculated one from the Alexandria database"}, "ground_state": {"method": "r²SCAN", "program": "dft", "energy_above_hull_meV_per_atom": 61, "magnetic_order": "antiferromagnetic"}, "notes_on_the_results": {"notes": ["In 10²¹ V/m², Vzz comes out as +15.6 (asymmetry 0.54) at U. That isn't given as a value, since the f shell may be partly filled, and this calculation can't be relied on for which of its orbitals are filled.", "Among the atoms of Ir, Vzz lies along 2 different directions.", "By Löwdin's projections in the DFT code, Ir's d orbitals hold 6.72 electrons, and dxy + dx²−y² − (dxz + dyz)/2 − dz² is +0.48, with z along the axis of Vzz. These counts move charge from anions to cations, so they compare only between sites with like neighbours, and to about 0.03 electron. A positive imbalance makes Vzz more positive, but uneven p orbitals, which aren't counted, often outweigh it.", "The gradient at Ir is less sure than the known error says.", "The remaining notes are on the crystal's structure and ground state.", "Against the structure on which the magnetic orders were first compared, the lowest one's relaxation shifts atoms by up to 0.10 Å.", "Without a U, the gap in r²SCAN of a compound with moments on an open d shell can be several times too narrow.", "We don't give the band gap with spin–orbit coupling, which is in doubt."]}, "run_times": {"this_property": ["r²SCAN single point with electric field gradients (18 atoms, 140 k-points, spin-polarised): 80 s on 4 vCPUs (Intel Xeon).", "r²SCAN single point (18 atoms, 140 k-points, spin-polarised): 54 s on 16 vCPUs (Intel Xeon).", "Together these used 20 vCPU-minutes."]}}